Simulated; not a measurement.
{"formula": "RaLaF5", "space_group": "C2/c", "property": "refractive index and optical absorption", "method": {"name": "r²SCAN by independent particles, moved to HSE06's gap, without excitons, local fields, phonons or spin–orbit coupling", "program": "dft", "known_error": "In our tests on 54 crystals with direct gaps over 1.2 eV, it missed the refractive index measured below the gap by 3% on average, while Abbe numbers were about a quarter too high, and absorption near the edge was often only half the measured."}, "notes": ["r²SCAN misplaces the f levels of La, so the transitions from or to them are unreliable.", "The onsets rest on HSE06's gap, which is too narrow in such halides, and leave out excitons, which lower a real edge and so take back part of that error. In our tests on five, that gap lay from 1.5 eV under the measured edge of absorption to 0.3 above it.", "Coordinates of k are in the reciprocal axes of the conventional cell.", "The remaining notes are on the crystal's structure and ground state.", "Nearly all the compounds of Ra from which the hull is built are copies of like elements' compounds, so a missing competing phase is likelier than usual.", "The gap of a halide in r²SCAN is typically 25 to 35% too narrow, by our tests.", "With spin–orbit coupling a gap in r²SCAN is usually too narrow, so it needn't be nearer the real one than the gap without."], "caution": "Some of these results are doubtful; see the notes after them.", "values": {"refractive_index_at_long_wavelengths": 1.56, "electronic_permittivity": 2.44, "refractive_index_at_589_nm": 1.57, "refractive_index_at_589_nm_by_polarisation": {"at 36° from a": 1.56, "at 38° from c": 1.57, "along b": 1.58}, "birefringence_at_long_wavelengths": 0.016, "birefringence_at_589_nm": 0.017, "abbe_number": 91, "onset_of_direct_absorption_at_1_per_μm_eV": 9.01, "onset_above_band_gap_eV": 0.06, "onset_of_direct_absorption_at_10_per_μm_eV": 9.15, "direct_absorption_at_589_nm_per_μm": 0, "efficiency_of_an_ideal_solar_cell_0.5_μm_thick_by_direct_absorption_percent": 0.0}, "structure": {"cell": {"a": 4.602, "b": 17.012, "c": 6.199, "beta": 92.52}, "sites": [["Ra", "4e", 0, 0.1755, 0.25], ["La", "4e", 0, 0.4252, 0.25], ["F", "4e", 0, 0.8773, 0.25], ["F", "8f", 0.0105, 0.3132, 0.0063], ["F", "8f", 0.2286, 0.4622, 0.5974]], "relaxed_in": "r²SCAN", "starting_structure": "a guess, made by putting other elements into another crystal's structure, with its cell estimated from like compounds, by learned potentials and a fit to DFT's volumes"}, "ground_state": {"method": "r²SCAN", "program": "dft", "energy_above_hull_meV_per_atom": 4, "magnetic_order": "none"}, "notes_on_the_results": {"notes": ["Every transition is moved up by 1.49 eV, which makes the least direct gap 8.97 eV, as in HSE06. The band gap in HSE06 is 8.95 eV, and without phonons nothing is absorbed between the two.", "The transition across r²SCAN's least direct gap, at the zone-boundary point k = (0, 1, 0), is weak: its Kane energy 2|p|²/m is 0.01 eV, as a mean over polarisations. Several states lie at each end, and the Kane energy is summed over those at one end. The first transition at that point whose mean Kane energy is 1 eV or more lies 1.44 eV higher.", "The polarisations' onsets lie close together: their spread, from where one reaches 1 per μm to where all do, is 0.06 eV.", "Up to 16 eV, the mean ε₂, smoothed by 0.1 eV, has peaks of 1.2 at 9.5 eV and 4.1 at 12.4 eV.", "Spin–orbit coupling, which is left out, narrows the least direct gap by 0.12 eV, and may move the onsets by as much."]}, "run_times": {"this_property": ["HSE06 single point with band energies (14 atoms, 36 k-points, bands at 6 k-points): 28 s on 16 vCPUs (Intel Xeon).", "r²SCAN single point with independent-particle optics, 2 runs (14 atoms, 72 k-points): 44 s (1 k-point for the optics, 70 empty bands) and 12 min (91 empty bands, k·p interpolation between the k-points) on 4 vCPUs (Intel Xeon).", "Together these used 57 vCPU-minutes."]}}